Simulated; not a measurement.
{"formula": "Cu2GaAlS4", "space_group": "I-42m", "property": "Bader charges", "method": {"name": "r²SCAN, with Bader's analysis of the density", "program": "our DFT code", "known_error": "In our tests on over 100 crystals, our DFT code's and VASP's mean charges of an element differed by 0.01 e in the median, and by about 0.3 e at most, in perchlorates, where our DFT code's match a calculation with all the electrons."}, "notes": ["A Bader charge is not an oxidation state: in a salt it's usually smaller, and in an alloy it also counts how the atoms share the space.", "Our own script averages the atoms' charges, and gives any maximum of the density on a bond between two like atoms of a non-metal or metalloid to those atoms.", "The remaining notes are on the crystal's structure and ground state.", "r²SCAN puts Cu's and Ag's filled d levels too high, so such a compound's gap is typically 0.6 to 1.1 eV too narrow, and can close."], "values": {"mean_charges_e": {"Cu": 0.53, "Ga": 1.31, "Al": 2.33, "S": -1.17}, "mean_basin_volumes_Å3": {"Cu": 13.6, "Ga": 12.5, "Al": 5.4, "S": 25.6}}, "structure": {"cell": {"a": 5.249, "c": 10.704}, "sites": [["Cu", "4d", 0, 0.5, 0.25], ["Ga", "2a", 0, 0, 0], ["Al", "2b", 0, 0, 0.5], ["S", "8i", 0.2478, 0.2478, 0.3749]], "relaxed_in": "r²SCAN", "starting_structure": "a calculated one from the Alexandria database"}, "ground_state": {"method": "r²SCAN", "program": "our DFT code", "energy_above_hull_meV_per_atom": 13, "magnetic_order": "none"}, "notes_on_the_results": {"notes": ["The remaining notes are on the crystal's structure and ground state.", "Another structure of this formula, one from the Materials Project in space group I-4, lies 11 meV per atom below the crystal."]}, "run_times": {"this_property": ["Our DFT code, r²SCAN single point with Bader charges (8 atoms, 245 k-points): 10 s on 4 vCPUs (AMD EPYC)."]}}